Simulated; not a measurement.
{"formula": "Yb3Pd4", "space_group": "R-3", "property": "electric field gradients and quadrupole couplings", "method": {"name": "r²SCAN", "program": "our DFT code", "known_error": "In our tests on 74 crystals, none a known magnet or with a U, 83 quadrupole couplings lay typically 10% from the measured ones, but small ones can be far off, and in four salts with nearly degenerate d orbitals Fe's Mössbauer splittings were mostly 1.6 to 3 times too large."}, "notes": ["The gradients are for atoms at rest. Vzz is the tensor's principal value of largest size. A coupling is the size of eQVzz/h, for the isotope's tabulated quadrupole moment Q (Stone, IAEA, INDC(NDS)-0833, 2021). A site's number counts its element's sites in the structure's order.", "Spin–orbit coupling is left out, which can move the gradients at and beside Yb. In our tests it moved some heavy elements' by next to nothing, and Bi's in Bi₂Se₃ by over half.", "The gradients are those of the magnetic state, whose order, uneven filling of the orbitals or slight distortion can give a site a gradient or an asymmetry that the structure's symmetry forbids. Where it makes a site's atoms differ, the largest is given. An NQR line leaves out the hyperfine field of that order, which would split it.", "The remaining notes are on the crystal's structure and ground state.", "r²SCAN binds trivalent Yb too weakly, by about 0.6 eV for each Yb atom beyond its usual error, and divalent YbCl₂ by 0.4, in our tests against measurement. It also puts Yb's filled 4f levels too high, which narrows the gap of a compound of divalent Yb or closes it.", "r²SCAN can give a metal moments that are too large, or that the real one lacks, and can choose the wrong order."], "caution": "Some of these results are doubtful; see the notes after them.", "values": {"sites": {"Yb": {"Vzz_1e21_V_per_m2": null}, "Pd1": {"Vzz_1e21_V_per_m2": -13.7, "asymmetry": 0.0, "Vzz_axis": "along c (towards a neighbouring Pd)", "isotope": "105Pd", "quadrupole_coupling_size_MHz": 219, "highest_NQR_line_MHz": 65.8}, "Pd2": {"Vzz_1e21_V_per_m2": -10.6, "asymmetry": 0.0, "Vzz_axis": "along c (towards a neighbouring Pd)", "isotope": "105Pd", "quadrupole_coupling_size_MHz": 170, "highest_NQR_line_MHz": 50.9}, "Pd3": {"Vzz_1e21_V_per_m2": 3.47, "asymmetry": 0.64, "Vzz_axis": "at 27° to its shortest bond (to Yb)", "isotope": "105Pd", "quadrupole_coupling_size_MHz": 55.5, "highest_NQR_line_MHz": 15.6}}}, "structure": {"cell": {"a": 13.056, "c": 5.71}, "sites": [["Yb", "18f", 0.0414, 0.2102, 0.2359], ["Pd", "3a", 0, 0, 0], ["Pd", "3b", 0, 0, 0.5], ["Pd", "18f", 0.0512, 0.2681, 0.7198]], "relaxed_in": "r²SCAN", "starting_structure": "a calculated one from the Materials Project"}, "ground_state": {"method": "r²SCAN", "program": "our DFT code", "energy_above_hull_meV_per_atom": 9, "magnetic_order": "ferromagnetic", "kind_of_order_is_decided_in_this_method": false}, "notes_on_the_results": {"notes": ["In 10²¹ V/m², Vzz comes out as −5.89 (asymmetry 0.37) at Yb. That isn't given as a value, since the f shell may be partly filled, and this calculation can't be relied on for which of its orbitals are filled.", "By Löwdin's projections, Pd1's d orbitals hold 9.35 electrons, and dxy + dx²−y² − (dxz + dyz)/2 − dz² is +0.02, with z along the axis of Vzz; Pd2's d orbitals hold 9.36 electrons, and dxy + dx²−y² − (dxz + dyz)/2 − dz² is +0.02, with z along the axis of Vzz; Pd3's d orbitals hold 9.39 electrons, and dxy + dx²−y² − (dxz + dyz)/2 − dz² is 0.00, with z along the axis of Vzz. These counts move charge from anions to cations, so they compare only between sites with like neighbours, and to about 0.03 electron. A positive imbalance makes Vzz more positive, but uneven p orbitals, which aren't counted, often outweigh it.", "The gradient at Pd1, Pd2 and Pd3 is what is left of large parts that cancel. In our repeats of gradients over 0.3 × 10²¹ V/m² that passed our other checks, our DFT code's and VASP's sizes differed by over a quarter at 3 of 36 sites of Pd and 12 of 55 of Pt.", "The remaining notes are on the crystal's structure and ground state.", "The magnetic order is undecided, since the lowest states are too close to rank with confidence.", "Spin–orbit coupling takes the ground state's density of states at the Fermi level from 2.14 to 2.57 per eV per atom. So large a change may come from a sharp peak, and is then unreliable.", "Spin–orbit coupling takes the ground state's largest spin moment from 0.39 to 0.27 μB."]}, "run_times": {"this_property": ["Our DFT code, r²SCAN single point with electric field gradients, 2 runs (14 atoms, spin-polarised): 3.7 min (320 k-points) and 4.9 min (864 k-points) on 16 vCPUs (AMD EPYC).", "Our DFT code, r²SCAN single point (14 atoms, 320 k-points, spin-polarised): 2.9 min on 16 vCPUs (AMD EPYC).", "Together these used 3.1 vCPU-hours."]}}